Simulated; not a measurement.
{"material": "amorphous SiO₂/largely crystalline HfO₂ with an oxide layer of 50% Li and 50% Mg", "family": "dipole layers between amorphous silica and largely crystalline hafnia", "design": {"dopant": "Li", "codopant": "Mg", "share": 50}, "added_cations_1e14_per_cm2": {"Li": 3.63, "Mg": 3.63}, "method": "Learned potentials made this structure. NEP89 quenched the two films, and PET-MAD relaxed them, and then, with every mass set to 25 u, melted the middle of the stack at 5000 K, held it at 3200 K for 4.5 ps, cooled it to 1400 K in 9 ps and then to 100 K, and relaxed it. r²SCAN at 500 eV (PAW, Γ point, dipole correction) then relaxed it for up to 12 steps, towards 0.12 eV/Å. Atoms tagged 0 stayed where the potentials put them, and those tagged 2 moved as one body. The undoped stacks' and crystalline oxides' values were calculated beforehand in the DFT code, with the same PAW files. A threshold shift is the vacuum step of a blank, which is the same stack with a layer of HfO₂, less this stack's.", "check_against_measurements": "This method missed its check: for six elements, differences between mean shifts were 0.32 V off, where 0.25 was allowed and predicting no change gives 0.44. That supports a large change's direction, and not its size. The other quantities are unchecked. No measured shift was compared for Li.", "limits": "There is no silicon channel, gate metal or fixed charge, and the layer was put at the interface by hand. The potentials have no explicit long-range electrostatics. PET-MAD's energies favour large dipoles more than r²SCAN's do, so it probably exaggerates differences between layers. The slab's free faces can set its gap. The melt's height is fixed by an assumed volume for each oxide, which the added thickness mostly repeats.", "note": "This is one small glass. Its step scatters from glass to glass by 0.6 to 1.2 V, depending on the layer, so only the mean of many is a prediction. A state's shares are as the DFT code divides it among the atoms, and another division would give other shares.", "zero_of_the_shifts": "The blank only adds HfO₂ to HfO₂, which should shift nothing, yet its vacuum step lies 0.26 ± 0.05 V from that of the stack with no layer, for an unknown cause. So the zero of these shifts is unsure by about that much, and those from the blank were mostly more negative than the measured ones.", "threshold_shift_of_all_cells_V": {"mean": -0.678, "standard_error": 0.085, "cells": 128, "mean_from_the_stack_with_no_layer": -0.414}, "r2SCAN": {"vacuum_step_hafnia_less_silica_eV": -0.334, "slab_gap_eV": 4.216, "highest_filled_state_shares": {"O": 0.94, "Si": 0.0, "Hf": 0.04, "Mg": 0.02, "Li": 0.0}, "lowest_empty_state_shares": {"O": 0.67, "Si": 0.22, "Hf": 0.01, "Mg": 0.06, "Li": 0.03}, "threshold_shift_V": -1.005, "largest_force_left_eV_per_angstrom": 0.112, "dopants": {"Li": {"effective_coordination_number": 2.75, "oxygen_bond_angstrom": 1.983, "share_of_its_oxygens_on_Si": 0.92, "share_of_its_oxygens_on_Hf": 0.33}, "Mg": {"effective_coordination_number": 3.87, "oxygen_bond_angstrom": 1.974, "share_of_its_oxygens_on_Si": 0.69, "share_of_its_oxygens_on_Hf": 0.46}}, "Si_O_Si_bridges": 40, "oxygens_on_one_Si": 16, "O_O_bonds": 0}, "structure_from_the_learned_potentials": {"cell_angstrom": [10.5, 10.5, 28.0], "elements": "O Si O O O O Si O O O Si O O O Si O O Si O Si O Si O O O Si O Si Si O Si Si O O O O Si O O O O O Si O O O O O Si Si Si Si O O O O O O O O Si O O Si Si Si O O Si O Si O Hf O O O Hf Hf Hf O O O Hf Hf O O O Hf Hf O O Hf O O O O Hf O O Hf Hf Hf O O O O O O Hf O Hf O O O O O Hf O Hf Hf O Hf O Hf O O O O O O Hf O Hf O O O O O Hf Hf O O O O Mg Li O O O O Li O Li Li O Mg Mg Mg", "tags": "10101111011001011011101010001011110111000010000100101010010000010110110022222221112212211212111112211222112221112121212121212121221122121211121111111111111111", "positions_angstrom": [[6.494, 1.292, 13.512], [9.276, 6.598, 8.865], [3.282, 8.888, 13.861], [2.996, 5.014, 5.148], [0.569, 1.886, 10.713], [8.369, 7.97, 12.267], [0.273, 5.631, 13.482], [10.443, 9.196, 11.094], [1.563, 6.036, 6.879], [8.496, 6.347, 10.236], [3.017, 10.276, 13.101], [9.256, 2.443, 7.432], [2.486, 1.594, 8.872], [9.016, 10.375, 13.087], [8.118, 1.306, 7.321], [7.95, 9.916, 10.596], [1.451, 4.673, 12.844], [5.619, 5.34, 8.419], [5.512, 0.548, 10.46], [4.502, 9.731, 10.382], [10.124, 5.21, 14.895], [3.418, 9.474, 7.402], [2.539, 3.655, 10.612], [8.483, 7.932, 8.346], [6.772, 0.582, 17.46], [4.455, 5.193, 5.851], [5.246, 6.572, 5.488], [1.819, 4.564, 6.215], [5.248, 1.076, 14.575], [4.248, 5.209, 7.508], [5.338, 5.905, 17.911], [1.558, 2.693, 9.743], [2.077, 6.259, 10.789], [9.512, 5.563, 12.389], [0.328, 7.123, 8.811], [6.762, 5.902, 12.173], [8.986, 9.427, 11.805], [4.037, 5.189, 12.203], [0.644, 3.569, 8.719], [4.739, 2.2, 7.565], [10.146, 8.079, 6.437], [4.772, 8.794, 6.826], [8.254, 6.412, 11.862], [6.522, 4.073, 7.9], [7.016, 1.912, 6.287], [3.622, 9.763, 9.004], [6.17, 6.789, 7.946], [7.731, 1.906, 11.242], [5.922, 2.996, 6.809], [5.887, 7.631, 6.573], [7.098, 0.78, 10.254], [8.675, 8.676, 6.921], [1.466, 0.198, 13.12], [8.685, 10.321, 6.97], [3.218, 10.074, 11.446], [0.257, 4.085, 6.112], [2.465, 3.141, 6.736], [0.336, 9.297, 15.386], [2.119, 8.528, 7.255], [7.323, 1.287, 8.736], [10.026, 3.853, 7.566], [3.101, 0.407, 6.669], [5.366, 3.873, 5.549], [5.527, 4.966, 11.62], [0.922, 7.451, 7.318], [7.123, 2.532, 12.648], [5.922, 3.483, 12.115], [9.201, 5.213, 7.966], [2.515, 4.978, 11.59], [5.488, 5.212, 10.003], [3.167, 1.871, 7.417], [7.318, 8.254, 6.083], [9.782, 2.364, 21.323], [8.427, 9.368, 22.783], [3.177, 5.863, 22.793], [8.427, 5.863, 22.784], [9.795, 5.862, 21.316], [7.126, 4.111, 22.422], [9.795, 9.365, 21.314], [9.392, 5.734, 19.242], [6.929, 5.829, 18.278], [4.785, 7.315, 17.26], [1.88, 7.613, 22.423], [7.132, 7.614, 22.414], [9.828, 4.11, 17.206], [8.369, 0.628, 20.833], [5.977, 2.366, 22.851], [0.412, 2.26, 17.263], [8.525, 7.493, 18.682], [3.119, 4.106, 20.842], [1.912, 5.935, 18.472], [1.872, 0.616, 22.43], [4.328, 2.493, 19.112], [1.926, 3.824, 16.886], [8.355, 3.182, 13.392], [7.408, 3.422, 16.783], [5.493, 9.478, 17.192], [0.725, 2.364, 22.852], [5.648, 4.111, 21.038], [5.731, 2.375, 17.486], [2.942, 4.064, 18.676], [4.543, 5.864, 21.32], [0.399, 4.111, 21.04], [5.987, 5.869, 22.843], [1.802, 2.401, 18.969], [9.574, 2.356, 19.079], [3.131, 7.616, 20.838], [5.647, 0.618, 21.038], [4.53, 2.365, 21.329], [4.317, 0.679, 17.32], [2.909, 0.65, 18.723], [4.358, 5.915, 19.251], [5.988, 9.362, 22.844], [5.087, 2.387, 15.487], [5.658, 7.615, 21.026], [1.757, 9.353, 19.083], [7.126, 0.616, 22.422], [10.356, 2.15, 15.348], [4.542, 9.365, 21.322], [1.821, 8.064, 14.895], [3.168, 2.367, 22.811], [0.426, 9.427, 17.456], [8.37, 4.105, 20.834], [8.276, 4.041, 18.578], [0.736, 5.867, 22.847], [4.384, 9.311, 19.078], [3.176, 9.367, 22.794], [9.612, 0.526, 17.29], [0.399, 0.618, 21.039], [3.118, 0.627, 20.844], [3.007, 7.726, 18.656], [2.289, 8.389, 16.875], [1.874, 4.111, 22.429], [8.419, 2.366, 22.802], [1.628, 0.608, 17.148], [0.409, 7.614, 21.03], [7.144, 8.603, 17.84], [8.382, 7.616, 20.829], [8.282, 0.734, 18.742], [0.659, 5.613, 16.816], [9.435, 9.331, 19.169], [0.735, 9.361, 22.846], [7.044, 2.46, 19.105], [10.079, 7.426, 17.323], [0.914, 7.556, 11.345], [7.372, 10.148, 14.067], [3.929, 0.964, 13.653], [5.32, 8.428, 10.612], [4.703, 4.484, 17.304], [1.966, 6.181, 15.452], [9.659, 2.64, 11.871], [0.75, 7.198, 13.293], [3.575, 3.879, 15.648], [6.87, 8.078, 9.798], [5.68, 10.121, 15.215], [8.926, 3.553, 15.265], [10.461, 0.462, 14.369], [1.212, 0.178, 11.179]]}, "structure_after_r2SCAN": {"cell_angstrom": [10.5, 10.5, 28.0], "elements": "O Si O O O O Si O O O Si O O O Si O O Si O Si O Si O O O Si O Si Si O Si Si O O O O Si O O O O O Si O O O O O Si Si Si Si O O O O O O O O Si O O Si Si Si O O Si O Si O Hf O O O Hf Hf Hf O O O Hf Hf O O O Hf Hf O O Hf O O O O Hf O O Hf Hf Hf O O O O O O Hf O Hf O O O O O Hf O Hf Hf O Hf O Hf O O O O O O Hf O Hf O O O O O Hf Hf O O O O Mg Li O O O O Li O Li Li O Mg Mg Mg", "tags": "10101111011001011011101010001011110111000010000100101010010000010110110022222221112212211212111112211222112221112121212121212121221122121211121111111111111111", "positions_angstrom": [[6.643, 1.188, 13.392], [9.276, 6.598, 8.865], [3.498, 8.733, 13.729], [2.996, 5.014, 5.148], [0.641, 1.876, 10.74], [8.462, 7.993, 12.244], [0.362, 5.573, 13.415], [10.567, 9.17, 11.021], [1.563, 6.036, 6.879], [8.509, 6.36, 10.237], [3.184, 10.156, 13.059], [9.256, 2.443, 7.432], [2.486, 1.594, 8.872], [9.219, 10.372, 13.026], [8.118, 1.306, 7.321], [8.062, 9.919, 10.568], [1.477, 4.612, 12.686], [5.619, 5.34, 8.419], [5.595, 0.487, 10.462], [4.583, 9.678, 10.327], [10.314, 5.115, 14.853], [3.418, 9.474, 7.402], [2.624, 3.651, 10.518], [8.483, 7.932, 8.346], [7.127, 0.384, 17.349], [4.455, 5.193, 5.851], [5.246, 6.572, 5.488], [1.819, 4.564, 6.215], [5.458, 0.92, 14.513], [4.248, 5.209, 7.508], [5.705, 5.714, 17.799], [1.578, 2.696, 9.735], [2.206, 6.252, 10.695], [9.534, 5.562, 12.402], [0.328, 7.123, 8.811], [6.796, 5.947, 12.173], [9.127, 9.42, 11.75], [4.098, 5.133, 12.181], [0.644, 3.569, 8.719], [4.739, 2.2, 7.565], [10.146, 8.079, 6.437], [4.772, 8.794, 6.826], [8.302, 6.429, 11.87], [6.522, 4.073, 7.9], [7.016, 1.912, 6.287], [3.622, 9.763, 9.004], [6.17, 6.789, 7.946], [7.82, 1.92, 11.192], [5.922, 2.996, 6.809], [5.887, 7.631, 6.573], [7.171, 0.765, 10.257], [8.675, 8.676, 6.921], [1.643, 0.091, 13.08], [8.685, 10.321, 6.97], [3.344, 10.004, 11.409], [0.257, 4.085, 6.112], [2.465, 3.141, 6.736], [0.632, 9.118, 15.315], [2.119, 8.528, 7.255], [7.323, 1.287, 8.736], [10.026, 3.853, 7.566], [3.101, 0.407, 6.669], [5.366, 3.873, 5.549], [5.601, 4.954, 11.627], [0.922, 7.451, 7.318], [7.248, 2.501, 12.629], [6.052, 3.495, 12.159], [9.201, 5.213, 7.966], [2.596, 4.959, 11.508], [5.541, 5.181, 10.005], [3.167, 1.871, 7.417], [7.318, 8.254, 6.083], [10.167, 2.155, 21.213], [8.812, 9.159, 22.674], [3.562, 5.655, 22.683], [8.812, 5.655, 22.675], [10.18, 5.654, 21.206], [7.51, 3.903, 22.312], [10.18, 9.156, 21.204], [9.766, 5.531, 19.134], [7.294, 5.635, 18.176], [5.16, 7.117, 17.134], [2.265, 7.405, 22.313], [7.517, 7.406, 22.304], [10.184, 3.919, 17.126], [8.754, 0.419, 20.723], [6.362, 2.157, 22.741], [0.761, 2.072, 17.164], [8.888, 7.291, 18.577], [3.504, 3.898, 20.732], [2.288, 5.741, 18.371], [2.257, 0.407, 22.32], [4.694, 2.298, 19.007], [2.283, 3.639, 16.784], [8.498, 3.1, 13.385], [7.75, 3.233, 16.71], [5.854, 9.279, 17.096], [1.11, 2.155, 22.743], [6.033, 3.903, 20.928], [6.088, 2.17, 17.411], [3.305, 3.868, 18.578], [4.928, 5.656, 21.211], [0.784, 3.903, 20.93], [6.372, 5.66, 22.733], [2.167, 2.216, 18.865], [9.94, 2.141, 18.967], [3.516, 7.408, 20.729], [6.032, 0.409, 20.928], [4.915, 2.157, 21.22], [4.671, 0.47, 17.232], [3.261, 0.456, 18.623], [4.742, 5.733, 19.142], [6.373, 9.154, 22.734], [5.364, 2.228, 15.433], [6.042, 7.407, 20.917], [2.134, 9.147, 18.983], [7.51, 0.408, 22.312], [10.648, 2.016, 15.26], [4.927, 9.157, 21.212], [2.098, 7.881, 14.821], [3.553, 2.158, 22.701], [0.773, 9.235, 17.376], [8.754, 3.896, 20.724], [8.639, 3.843, 18.496], [1.12, 5.659, 22.737], [4.771, 9.1, 18.966], [3.561, 9.158, 22.685], [9.955, 0.327, 17.164], [0.784, 0.41, 20.929], [3.502, 0.419, 20.734], [3.377, 7.529, 18.555], [2.638, 8.176, 16.766], [2.259, 3.902, 22.319], [8.804, 2.157, 22.692], [1.974, 0.415, 17.054], [0.794, 7.406, 20.92], [7.521, 8.421, 17.744], [8.767, 7.408, 20.719], [8.645, 0.521, 18.632], [1.006, 5.417, 16.736], [9.814, 9.134, 19.059], [1.12, 9.153, 22.736], [7.41, 2.252, 19.016], [10.451, 7.23, 17.238], [1.1, 7.57, 11.331], [7.6, 10.092, 14.016], [4.093, 0.822, 13.656], [5.386, 8.355, 10.466], [5.063, 4.3, 17.204], [2.234, 5.98, 15.299], [9.787, 2.511, 11.975], [0.885, 7.123, 13.24], [3.902, 3.725, 15.576], [6.993, 8.067, 9.801], [5.958, 9.971, 15.106], [9.204, 3.408, 15.231], [10.686, 0.294, 14.371], [1.35, 0.164, 11.15]]}, "run_times": ["melt and quench of 2 cells with the learned potential PET-MAD, 64 runs (158 atoms): 2,810 to 4,881 s each on 4 vCPUs (AMD EPYC, Intel Xeon).", "r²SCAN relaxation, 128 runs (158 atoms): 86 to 916 s each on 16 vCPUs (AMD EPYC, Intel Xeon).", "HSE06 single point, 4 runs (158 atoms): 367 to 1,049 s each on 16 vCPUs (AMD EPYC, Intel Xeon)."]}